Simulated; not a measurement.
{"material": "amorphous Ta₇₅Ti₁₄Hf₁₁ oxide", "nominal_atomic_percent": {"Hf": 3.26, "O": 70.37, "Ta": 22.22, "Ti": 4.15}, "how_its_cells_were_made": "The learned potential PET-MAD-S 1.6 cooled 6 melts of about 99 atoms (starting temperature 4100 to 4500 K) at 91 to 98 K/ps, with its pressure corrected to DFT's, to 45% of their starting temperature, and then to 300 K in a few ps. VASP, in r²SCAN+rVV10 without spin, then relaxed each glass's atoms and volume at 0 K. Springs kept the hot anions from pairing. So fast a quench leaves more disorder than a real glass has, and the composition may really crystallise or unmix.", "cell": "Number 3 of 6. One cell's values scatter about the glass's.", "atoms_in_the_cell": {"Hf": 4, "O": 71, "Ta": 22, "Ti": 4}, "structure": {"method": "A learned potential's quench, last relaxed in r²SCAN+rVV10 by our DFT code.", "cubic_cell_side_angstrom": 10.951, "positions_angstrom": {"Hf": [[5.94, 6.22, 0.16], [0.75, 10.66, 10.15], [2.25, 1.16, 7.19], [5.79, 3.91, 2.85]], "O": [[10.12, 6.01, 2.25], [7.84, 3.46, 3.99], [1.65, 6.78, 9.44], [6.31, 10.5, 1.84], [5.63, 2.57, 9.15], [1.62, 3.32, 0.38], [6.08, 0.06, 7.99], [1.75, 5.73, 1.63], [5.49, 9.52, 6.27], [1.11, 6.91, 4.13], [0.41, 1.95, 6.56], [3.81, 7.01, 10.95], [8.44, 2.58, 9.17], [10.89, 9.32, 6.95], [7.22, 4.27, 0.13], [1.34, 4.48, 5.29], [8.08, 9.38, 8.92], [0.13, 3.12, 8.84], [2.93, 8.2, 2.33], [8.14, 8.87, 1.88], [3.67, 5.2, 6.7], [2.43, 1.74, 5.05], [10.05, 7.7, 9.63], [8.62, 0.77, 6.89], [9.24, 7.64, 7.35], [6.64, 2.11, 6.29], [4.96, 9.63, 3.58], [9.45, 7.83, 4.65], [7.88, 5.7, 5.67], [3.72, 2.43, 7.44], [8.06, 6.64, 0.14], [1.3, 3.06, 2.83], [3.52, 5.71, 3.74], [8.1, 5.48, 8.78], [2.69, 4.35, 9.11], [2.3, 10.07, 4.06], [10.88, 5.63, 8.01], [1.53, 7.07, 6.69], [1.89, 0.91, 9.1], [10.24, 1.88, 4.14], [3.98, 1.56, 10.84], [6.78, 7.89, 4.28], [7.67, 0.54, 4.28], [10.6, 4.96, 10.87], [5.54, 4.19, 4.74], [6.98, 0.4, 10.57], [0.23, 9.12, 2.42], [1.37, 9.11, 8.9], [6.31, 7.8, 9.81], [3.0, 10.39, 6.7], [7.19, 5.39, 2.35], [4.12, 2.52, 2.52], [6.19, 4.36, 7.43], [8.89, 0.86, 1.72], [2.2, 9.39, 0.21], [5.09, 0.7, 4.85], [4.06, 7.97, 8.19], [7.99, 9.62, 6.11], [4.71, 5.0, 1.44], [9.58, 3.58, 1.89], [6.53, 2.06, 2.45], [8.95, 3.42, 6.61], [9.89, 10.17, 0.0], [5.3, 5.06, 9.58], [5.46, 7.44, 1.81], [3.53, 0.23, 2.09], [10.26, 0.38, 8.65], [1.34, 0.61, 1.12], [4.53, 9.89, 9.7], [6.79, 7.58, 7.44], [3.57, 7.75, 5.3]], "Ta": [[8.59, 1.83, 3.27], [0.28, 7.63, 8.02], [2.53, 6.07, 5.45], [4.26, 4.09, 8.13], [5.44, 0.69, 9.7], [9.26, 9.99, 7.57], [5.22, 0.65, 2.93], [2.96, 8.2, 9.75], [6.7, 0.27, 6.02], [8.21, 7.37, 9.16], [7.14, 3.92, 5.77], [2.01, 9.83, 2.21], [3.82, 9.55, 5.21], [3.46, 6.41, 2.02], [2.78, 1.97, 1.21], [9.74, 2.21, 7.77], [10.62, 7.53, 3.29], [7.83, 7.55, 5.77], [0.96, 2.71, 4.77], [7.13, 3.91, 9.22], [0.43, 4.3, 1.6], [0.82, 4.78, 9.36]], "Ti": [[6.43, 8.7, 2.65], [8.55, 5.21, 1.28], [8.31, 10.38, 0.77], [5.6, 8.9, 8.23]]}}, "density": {"method": "The volume that VASP's r²SCAN+rVV10 gave after the learned potential's quench.", "known_error": "It was 4% from the measured density (root mean square) in 45 oxide glasses and dense films.", "g_per_cm3": 7.61}, "thermal_conductivity": {"method": "Calculated by the harmonic theory of Allen and Feldman, in r²SCAN+rVV10 without spin, by our plane-wave PAW DFT code. That relaxed the cell's atoms again at its volume, to 0.003 eV/Å, and found its force constants by perturbation theory, at 500 eV and Γ. They were interpolated to 4×4×4 wavevectors, with the long-ranged forces of the Born charges. A mode's diffusivity sums its couplings to the others by the heat flux, and we gave that sum's delta function a Gaussian's standard deviation of 1.1 meV, which is four spacings of the lower half of the modes. The modes have Bose–Einstein statistics, and the structure is frozen at every temperature. Anharmonicity, the long free paths of sound waves, any electrons' heat and a film's interfaces are left out.", "known_error": "It usually reads low, and it failed its check on films. For about 55 bulk oxide glasses at room temperature, it gave a median 0.8 of the measured value, and 0.65 to 1.1 for eight in ten. About a quarter of those were measured as diffusivities, which we multiplied by our own heat capacities. For 19 oxide and nitride films the median was 0.8 too, but that range was 0.5 to 1.6, and it predicted the changes between one laboratory's films no better than assuming none. In–Zn and In–Ga–Zn oxides read 0.45 to 0.75, and no oxide of Hf or Zr could be checked. Other temperatures are nearly unchecked, and the cold values can be much lower still, as Si₃N₄'s was at 100 K.", "at_300_k_w_per_m_k": 0.751, "along_x_y_and_z_at_300_k_w_per_m_k": [0.756, 0.734, 0.762], "by_temperature_w_per_m_k": {"100 K": 0.379, "150 K": 0.517, "200 K": 0.618, "250 K": 0.694, "300 K": 0.751, "400 K": 0.825, "500 K": 0.869, "600 K": 0.896}}, "dielectric_response": {"method": "Perturbation theory in r²SCAN+rVV10 by our DFT code, on a shifted 2×2×2 mesh, with the ions' part from the harmonic modes at Γ. One soft mode can dominate that part in a cell.", "known_error": "These weren't themselves checked against measurements. In 356 oxide cells both constants were a median 2% above those of a method in VASP, whose static constant erred by about 25% against measured oxides. That one was 1.6 to 1.8 times too high for five of nine films with much La or Zr, and only 0.4 to 0.6 of the four highest measured constants, those of Nb₂O₅, SrTa₂O₆, LaLuO₃ and a bismuth borate.", "electronic_dielectric_constant": 4.6, "static_dielectric_constant": 21.5, "mean_born_charges_e": {"Hf": 5.27, "O": -2.55, "Ta": 6.37, "Ti": 5.04}}, "run_times": ["r²SCAN+rVV10 relaxation, perturbation theory with a field and Allen–Feldman sums in our DFT code (101 atoms): 484 s on 16 vCPUs (AMD EPYC)."]}